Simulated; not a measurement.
{"formula": "Y3NiIr2In3", "space_group": "P-62m", "property": "optical response and colour of a metal", "method": {"name": "r²SCAN", "program": "dft", "known_error": "In our tests on 21 metals, its reflectance near 633 nm missed the measured one by 4 percentage points in the median, but by 19 to 28 in copper, TiN and AuAl₂, and in an earlier test by 38 in VN."}, "notes": ["The spectrum is that of independent particles, without local fields or spin–orbit coupling. The free electrons' damping isn't calculated, but taken as 0.1 eV. The transitions between bands are smeared by 0.1 eV, and their lifetimes, which would smooth peaks and dips, are left out.", "A reflectance is a flat surface's at normal incidence, and the colour is that of its mirror reflection in daylight. They and ε are means over polarisations. The film is free-standing and has that mean ε, and the sunlight is AM1.5G. The sphere is far smaller than the wavelength, and a value for a range is a mean over photon energy.", "The lowest plasmon is taken as the first energy at which ε₁ rises through zero with an ε₂ under 2, or under 5 if that zero is sharp. The strongest peak of energy loss can lie far higher. Over 8 eV ε₁ often grazes zero, so the plasmon can be many eV wide, and another zero could have counted. Its energy hasn't been tested against measurement."], "structure": {"cell": {"a": 7.486, "c": 3.829}, "sites": [["Y", "3f", 0.4121, 0, 0], ["Ni", "1a", 0, 0, 0], ["Ir", "2d", "1/3", "2/3", 0.5], ["In", "3g", 0.7529, 0, 0.5]], "relaxed_in": "r²SCAN", "starting_structure": "a calculated one from the Open Quantum Materials Database"}, "values": {"unscreened_plasma_energy_of_free_electrons_eV": 3.79, "least_unscreened_plasma_energy_over_polarisations_eV": 2.91, "polarisation_of_plasmon_and_onset": "along c", "lowest_plasmon_eV": 13.62, "interband_onset_eV": null, "reflectance_percent": {"450 nm": 51, "550 nm": 55, "633 nm": 53, "650 nm": 54}, "permittivity_at_633_nm": {"ε1": -0.74, "ε2": 18}, "interband_ε2": {"0.5 eV": 58, "0.75 eV": 51, "1 eV": 37, "1.25 eV": 28, "1.5 eV": 22, "2 eV": 18, "3 eV": 13, "5 eV": 7.7}, "plasmonic_quality_−ε1/ε2_at_633_nm": 0.04, "colour_CIELAB": {"L*": 78, "a*": -2, "b*": 2, "C*": 3}, "sunlight_absorbed_by_an_opaque_piece_percent": 40, "daylight_through_a_10_nm_film_percent": 24, "width_of_hyperbolic_range_eV": 0.0, "absorption_of_a_small_sphere_in_water_um2_per_um3": {"400 to 700 nm": 16, "700 to 1350 nm": 5.6}, "mean_interband_ε2_from_800_to_2500_nm": 38}, "ground_state": {"method": "r²SCAN", "program": "dft", "energy_above_hull_meV_per_atom": 0, "magnetic_order": "none"}, "notes_on_the_results": {"notes": ["The free electrons' plasma energy is 3.79 eV (2.9 across c and 5.1 along c). The plasmon is given for light polarised along c, where the crystal conducts best. That polarisation's ε₁ first rises through zero at 2.03 eV, but with an ε₂ of 17 that is too damped to count as a plasmon. The lowest zero that is sharp, or has little loss, is the plasmon at 13.62 eV.", "For light polarised along c, the ε₂ of the transitions between bands is already over 1 at 0.3 eV, the lowest energy that is looked at, so no onset is given. A clear window, in which it stays under 1 just above the plasmon, is looked for only where the plasmon lies under 5 eV.", "The absorption of a small sphere of it in water has no strong, clear peak between 0.5 and 5 eV, but rises to 70 μm² per μm³ by 5 eV. The sphere's plasmon needs ε₁ near −3.5 and a small ε₂.", "From 3.53 eV to 3.90 eV, ε₁ is negative for one polarisation and positive for another, and that is the widest of several such stretches. But to count as hyperbolic it has to be larger in size than ε₂ in both, and no such range is 0.05 eV wide. Within that stretch it comes nearest at 3.72 eV, where ε is −1.1 + 12i across c and 0.94 + 10i along c."]}, "run_times": {"this_property": ["r²SCAN single point with independent-particle optics (9 atoms, 396 k-points, 148 bands, k·p interpolation between the k-points): 1.7 min on 4 vCPUs (AMD EPYC)."]}}